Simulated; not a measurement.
{"formula": "K3IrF7", "space_group": "Cm", "property": "Mössbauer parameters", "of": {"nucleus": "193Ir"}, "method": {"name": "r²SCAN", "program": "dft", "known_error": "These runs use the DFT code's usual PAW data, as the ground state did."}, "notes": ["The hyperfine field rests on the calculated magnetic order, leaves out its orbital and dipolar parts, which can be as large, and isn't given as a value. It has hardly been tested at this nucleus, and may be several times off.", "Spin–orbit coupling is left out, which can move the gradients at and beside Ir. In our tests it moved some heavy elements' by next to nothing, and Bi's in Bi₂Se₃ by over half.", "The gradients are those of the magnetic state, whose order, uneven filling of the orbitals or slight distortion can give a site a gradient or an asymmetry that the structure's symmetry forbids.", "The gradient at Ir depends on how its open d shell is filled, which spin–orbit coupling, left out here, can change. In our tests on four salts of Fe with nearly degenerate d orbitals, the splittings were mostly 1.6 to 3 times too large.", "The remaining notes are on the crystal's structure and ground state.", "The magnetic orders were compared without spin–orbit coupling, which is strong on Ir, and can change which is lowest.", "r²SCAN can choose the wrong magnetic order, or give one to a crystal that really has none."], "caution": "The crystal's structure or ground state is in some doubt; see the notes after the results.", "values": {"sites": {"Ir": {"isomer_shift_mm_per_s": -1.65, "quadrupole_splitting_mm_per_s": -6.31, "Vzz_1e21_V_per_m2": -40.8, "asymmetry": 0.15, "Vzz_axis": "at 84° to its shortest bond (to F)", "contact_hyperfine_field_T": null}}}, "structure": {"cell": {"a": 7.219, "b": 7.765, "c": 6.99, "beta": 109.45}, "sites": [["K", "2a", 0, 0, 0], ["K", "4b", 0.0922, 0.2666, 0.5515], ["Ir", "2a", 0.499, 0, 0.0628], ["F", "2a", 0.3845, 0, 0.2873], ["F", "2a", 0.605, 0, 0.8357], ["F", "2a", 0.8997, 0, 0.614], ["F", "4b", 0.1746, 0.3213, 0.2086], ["F", "4b", 0.3197, 0.1741, 0.9111]], "relaxed_in": "r²SCAN", "starting_structure": "a calculated one from the Alexandria database"}, "ground_state": {"method": "r²SCAN", "program": "dft", "energy_above_hull_meV_per_atom": 49, "magnetic_order": "ferromagnetic", "kind_of_order_is_decided_in_this_method": false}, "notes_on_the_results": {"notes": ["The parameters are for atoms at rest. Velocities are for the γ ray of 73 keV. The splitting has the sign of eQVzz, for the ground level's tabulated quadrupole moment Q of +751 mb (Stone, IAEA, INDC(NDS)-0833, 2021).", "At Ir the calculation gives a contact hyperfine field of −48.0 T, counted as positive along the crystal's net spin moment.", "By Löwdin's projections in the DFT code, Ir's d orbitals hold 6.73 electrons, and dxy + dx²−y² − (dxz + dyz)/2 − dz² is −0.69, with z along the axis of Vzz. These counts move charge from anions to cations, so they compare only between sites with like neighbours, and to about 0.03 electron. A positive imbalance makes Vzz more positive, but uneven p orbitals, which aren't counted, often outweigh it.", "The isomer shift is against Ir metal, from the density at the nucleus by a straight line that is fitted to the measured shifts of 7 sites. So few sites make the known error itself unsure, and five of them are complex ions, which we calculated in salts of our own choice.", "The remaining notes are on the crystal's structure and ground state.", "The crystal's relaxation moved far from the starting structure.", "The magnetic order is undecided, since the lowest states are too close to rank with confidence.", "Without a U, the gap in r²SCAN of a compound with moments on an open d shell can be several times too narrow.", "We don't give the band gap with spin–orbit coupling, which is in doubt."]}, "run_times": {"this_property": ["r²SCAN single point with electric field gradients (11 atoms, 200 k-points, spin-polarised): 2.5 min on 4 vCPUs (Intel Xeon).", "r²SCAN single point (11 atoms, 200 k-points, spin-polarised): 47 s on 16 vCPUs (Intel Xeon).", "Together these used 23 vCPU-minutes."]}}